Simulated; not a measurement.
{"formula": "MoNiP2", "space_group": "P6_3/mmc", "property": "surface energy and work function", "of": {"face": "(0 0 0 1)", "terminations": ["Ni, with P at 1.25 Å beneath it as cut", "P, with Mo at 1.54 Å beneath it as cut"]}, "method": {"name": "r²SCAN on a slab", "program": "dft", "known_error": "In our r²SCAN tests, work functions were 0.2 eV too low on average and up to 0.7 (37 faces of 16 crystals), and five elements' mean surface energies within 21% of measurement; compounds' are untested."}, "notes": ["The slab has no spin, so any moment that Ni would take up at the face is left out.", "The surface stress is rough: in our test on one face of a metal, it went from 0.8 to 1.9 N/m with the mesh and the thickness.", "The cut breaks 31.2 Ni–P (2.29 Å) and 10.4 Mo–Ni (2.78 Å) bonds per nm², for the two new faces together.", "The slab's two sides differ, so its energy and stress are their means, and any pair of numbers is in the order of the terminations.", "The slab is bare and stoichiometric. A learned potential (PET-OMat) chose its cut and starting positions, from which r²SCAN relaxed it, with its middle held. A reconstruction may have been missed, and no other thickness was tried."], "values": {"mean_surface_energy_J_per_m2": 1.97, "work_function_eV": [4.73, 5.63], "mean_tensile_surface_stress_averaged_over_directions_N_per_m": 3.0, "outer_atoms_move_out_from_slab_middle_A": [{"Ni": -0.12}, {"P": -0.04}]}, "structure": {"cell": {"a": 3.331, "c": 11.133}, "sites": [["Mo", "2b", 0, 0, 0.25], ["Ni", "2a", 0, 0, 0], ["P", "4f", "1/3", "2/3", 0.112]], "relaxed_in": "r²SCAN", "starting_structure": "a calculated one from the Materials Project", "slab": {"atoms": 8, "thickness_A": 11.1, "surface_cell": {"a": 3.33, "b": 3.33, "gamma": 120.0}}}, "ground_state": {"method": "r²SCAN", "program": "dft", "energy_above_hull_meV_per_atom": 0, "magnetic_order": "none"}, "notes_on_the_results": {"notes": ["Another cut of this face gives 1.97 J/m²."]}, "run_times": {"this_property": ["The learned potential PET-OMat, first guess at the structure, which DFT may not use (8 atoms): 8 s on 4 vCPUs (AMD EPYC).", "The learned potential PET-OMat, screening and relaxations of candidate slabs, 3 runs (at most 112 atoms): from 17 s (1 face) to 3.0 min (14 faces) on 16 vCPUs (AMD EPYC), summing to 3.8 min.", "r²SCAN relaxation in a fixed cell, 3 runs (cell with vacuum): from 11 s (16 atoms, 77 k-points, 5 steps) to 60 s (48 atoms, 33 k-points, 6 steps) on 16 vCPUs, summing to 1.8 min.", "r²SCAN relaxation in a fixed cell (8 atoms, 121 k-points, cell with vacuum, 4 steps): 15 s on 4 vCPUs (AMD EPYC).", "r²SCAN single point, 4 runs: from 17 s (16 atoms, 170 k-points, cell with vacuum) to 1.8 min (48 atoms, 68 k-points, cell with vacuum) on 16 vCPUs, summing to 2.9 min.", "r²SCAN single point (8 atoms, 2,244 k-points): 5 s on one H100 GPU.", "r²SCAN single point, 3 runs (8 atoms): from 15 s (289 k-points, cell with vacuum) to 55 s (1,955 k-points) on 4 vCPUs, summing to 86 s.", "Together these used 2.4 vCPU-hours and 5 s of an H100.", "These runs were for 4 cuts of its faces together."]}}